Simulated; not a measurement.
{"formula": "CsI", "space_group": "Pm-3m", "property": "the electronic and static permittivities, Born charges and optical vibrations at Γ", "method": {"name": "the dielectric response, starting from the crystal as relaxed in PBEsol", "program": "our DFT code", "run_in": "PBEsol", "as_run": ["Our DFT code calculated the response to a field and the vibrations at Γ by perturbation theory in PBEsol, for the relaxed crystal. The k-mesh may be coarse for the vibrations. It wasn't refined further, since a small error in their forces would change the static permittivity by under 4%."], "by_quantity": ["birefringence: PBEsol, of the electrons alone, at long wavelengths; in size", "refractive index: PBEsol, of the electrons alone, at long wavelengths"], "in_general": "Perturbation theory gives the electronic permittivity and, except in most magnets, the Born charges. Where it can't take the ground state's functional, another stands in. Harmonic vibrations give the ions' part. Against measurements, r²SCAN's electronic permittivity was typically 5% off (HSE06's 2%), at worst 31% high or 66% low, and the top frequency 3%. Across 120 crystals, r²SCAN's static permittivity was typically 4% off below 20, and 21% above. Our DFT code gives the electrons' response and force constants. A repeat uses VASP. Our own scripts take slopes where runs give only forces or Berry phases, impose symmetry and sum rules, find the modes, and apply Gonze and Lee's formulas."}, "caution": "Some of these results are doubtful; see the notes after them.", "values": {"electronic_permittivity": 3.5, "static_permittivity": 7.8, "refractive_index": 1.87, "birefringence": 0, "lowest_optical_vibration_at_Γ_in_cm⁻¹": 58, "highest_vibration_at_Γ_without_the_longitudinal_shift_in_cm⁻¹": 58, "highest_vibration_at_Γ_with_the_longitudinal_shift_in_cm⁻¹": 87}, "structure": {"cell": {"a": 4.507}, "sites": [["Cs", "1a", 0, 0, 0], ["I", "1b", 0.5, 0.5, 0.5]], "relaxed_in": "PBEsol", "starting_structure": "a measured one from the Crystallography Open Database"}, "notes_on_the_results": {"notes": ["Our DFT code calculated the response to a field and the vibrations at Γ by perturbation theory in PBEsol, for the relaxed crystal. The k-mesh may be coarse for the vibrations. It wasn't refined further, since a small error in their forces would change the static permittivity by under 4%.", "Electronic permittivity ε∞, with the ions held: 3.50. Well below the gap and above the vibrations, the mean gives a refractive index of 1.870.", "Born charges in e, as means over directions: Cs +1.32, I −1.32.", "Static permittivity, with the ions free and the cell held: 7.76. The ions' part comes from the vibration at 58 cm⁻¹, whose kinetic energy is 51% I and 49% Cs.", "Optical vibrations at Γ, without the longitudinal shift, in cm⁻¹: 58* (×3). Those marked * are infrared-active. With the field that a long polar wave brings, the highest frequency in any direction is 87 cm⁻¹."]}, "run_times": {"this_calculation": ["Our DFT code, PBEsol DFPT Γ-point phonons, permittivity and Born charges with their ground state (2 atoms, 5×5×5 k-mesh, 6×6×6 k-mesh for the field's response in a reduced basis): 21 s on 4 vCPUs (Intel Xeon)."]}}